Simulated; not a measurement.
{"formula": "NbC", "space_group": "Fm-3m", "property": "dilute substitutional solute", "of": {"solute": "Sn"}, "method": {"name": "r²SCAN supercell, relaxed in a fixed cell and corrected for its strain", "program": "dft", "known_error": "In pure non-magnetic metals, plain r²SCAN missed 22 measured heats of solution by 0.13 eV on average and up to 0.5, 32 changes of volume by 0.6 Å³ and up to 3.8, with transition metals' the worst, and 18 bindings with a vacancy by 0.07 eV and up to 0.2, and all three heats at saturation were 0.3 to 0.7 eV too high; no compound was checked."}, "notes": ["One atom of Sn took the place of one of Nb or C in a supercell of 54 atoms that repeats every 9.5 Å, and the atoms were relaxed in the fixed cell. Each of two unlike sites was calculated."], "caution": "Some of these results are doubtful; see the notes after them.", "values": {"replaces": "Nb", "heat_of_solution_from_its_element_eV": 3.97, "chemical_potential_of_the_replaced_atom_for_that_heat_from_its_element_eV": -1.29, "heat_of_solution_at_saturation_eV": 3.97, "change_of_volume_Å3_per_solute_atom": 3.9, "strongest_binding_with_a_neighbouring_vacancy_that_is_not_rare_at_that_chemical_potential_eV": 0.53, "that_vacancy_is_of": "C"}, "structure": {"cell": {"a": 4.482}, "sites": [["Nb", "4a", 0, 0, 0], ["C", "4b", 0.5, 0.5, 0.5]], "relaxed_in": "r²SCAN", "starting_structure": "a measured one from the Crystallography Open Database"}, "ground_state": {"method": "r²SCAN", "program": "dft", "energy_above_hull_meV_per_atom": 7, "magnetic_order": "none"}, "notes_on_the_results": {"notes": ["Its heat of solution on Nb is 3.97 eV, counted from grey Sn (space group Fd-3m). That is for the growth of the host that favours the solute most, with a chemical potential, counted from the element at 0 K, of −1.29 eV for Nb, in equilibrium with elemental C and solid Nb₆C₅ (structure by analogy). The heat would be 7.46 eV on C, in the growth that favours each. None of the compounds of Sn that were calculated would form first in that growth, so the heat at saturation is the same. The higher the heat at saturation, the less dissolves. r²SCAN puts grey tin about 0.1 eV too low beside the metal, which raises a heat that is counted from it.", "With the Sn on Nb, relaxing moves the nearest atoms: 6 C by 0.03 Å outwards. The Sn stays on the site, and as nearest neighbours has 6 C at 2.27 Å. By the cell's stress and the host's bulk modulus, each atom of Sn would swell the crystal by 3.9 Å³, or 35% of a mean atom's volume. For the fixed cell's strain, 0.02 eV has been taken off its energy there. This state has no moments, and no run started with one on the solute.", "On C the Sn would change the volume by +19.5 Å³, and has 6 Nb at 2.52 Å.", "Its binding energy with a vacancy of C at 2.24 Å is 0.53 eV, so they attract. There the Sn, which is on Nb, moves 0.27 Å towards the empty site. With other neighbours it is −0.20 eV for Nb at 3.17 Å. Each is counted from the solute and the vacancy in cells of their own, with every cell corrected for its strain. A lone vacancy takes 0.23 eV on C and 2.91 eV on Nb, in the growth for which the heat of solution is given. A kind that takes over 0.3 eV more than the cheapest is rare, and its binding doesn't count.", "A vacancy of C at 2.24 Å gains 0.53 eV beside the Sn, and alone takes only 0.23 eV in the growth for which the heat of solution is given. So by these energies the Sn would make its own vacancy, and dissolve more cheaply than the heat of solution says, which is for the lone atom.", "No site between the atoms was calculated. Each cell was relaxed again after the Sn, or a lone vacancy's neighbour, had been pushed 0.3 Å off its place, so that no symmetry could hold it. That gained no more than 0.02 eV. A lower form may still have been missed. Zero-point motion and the entropy of vibrations are left out."]}, "run_times": {"this_property": ["Choice of a supercell: 3 s on 16 vCPUs (Intel Xeon).", "r²SCAN single point (2 atoms, 18×18×18 k-mesh): 5 s on 4 vCPUs (AMD EPYC).", "r²SCAN single point, 2 runs (2 atoms, 18×18×18 k-mesh): 5 s each on 4 vCPUs (AMD EPYC).", "r²SCAN single point, 14 runs: from 10 s (53 atoms, 3×3×3 k-mesh, spin-polarised) to 70 s (53 atoms, 6×6×6 k-mesh) on 16 vCPUs (AMD EPYC), summing to 6.7 min.", "r²SCAN relaxation in a fixed cell, 18 runs (3×3×3 k-mesh): from 7 s (54 atoms, 4 steps) to 46 s (53 atoms, 6 steps) on 16 vCPUs (AMD EPYC), summing to 6.7 min.", "Together these used 3.6 vCPU-hours.", "Its runs, timed or not, include those on the perfect crystal, but not any shared ones behind its elements' energies and its competing phases."]}}